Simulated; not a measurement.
{"formula": "MnTa4C2S4", "space_group": "P2/m", "property": "altermagnetism and spin splitting", "method": {"name": "r²SCAN", "program": "dft", "known_error": "Its classing of a given order agreed with a second analysis for all 137 antiferromagnets in our tests, so it is as sure as the calculated order and structure."}, "notes": ["The values leave out spin–orbit coupling.", "The remaining notes are on the crystal's structure and ground state.", "r²SCAN can give a metal moments that are too large, or that the real one lacks, and can choose the wrong order."], "values": {"is_altermagnet": false, "largest_spin_moment_within_a_sphere_μB": 4.15}, "structure": {"cell": {"a": 5.766, "b": 3.34, "c": 8.961, "beta": 101.84}, "sites": [["Mn", "1a", 0, 0, 0], ["Ta", "2m", 0.1201, 0, 0.3739], ["Ta", "2n", 0.3678, 0.5, 0.6267], ["C", "1f", 0, 0.5, 0.5], ["C", "1g", 0.5, 0, 0.5], ["S", "2m", 0.2714, 0, 0.8158], ["S", "2n", 0.2342, 0.5, 0.1833]], "relaxed_in": "r²SCAN", "starting_structure": "a calculated one, made by putting other elements into a structure from the Materials Project or the Crystallography Open Database and relaxing it with the learned potential PET-OMat"}, "ground_state": {"method": "r²SCAN", "program": "dft", "energy_above_hull_meV_per_atom": 23, "magnetic_order": "antiferromagnetic"}, "notes_on_the_results": {"notes": ["In the calculated order, spins are opposed in all of the Mn–Mn pairs at 3.34 Å. The real crystal's pattern can be another.", "It isn't an altermagnet, since a translation takes one spin's atoms to the other's, which makes the two spins' bands the same at every k-point. None of the orders that were searched is one."]}}